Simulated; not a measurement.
{"formula": "MgRh2RuO6", "space_group": "R3", "property": "magnetic ground state among collinear orders", "method": {"name": "r²SCAN", "program": "dft", "known_error": "On insulators without a U in our tests, it told rightly whether a magnet has a net moment or is an antiferromagnet in 124 of 135, missed measured ordered moments by 0.4 μB on average, and gave an order to 9 of 22 that really have none. Its competing phases and elements may have used any of our builds. Put on one zero, their energies agreed within 0.13 meV per atom in nine of ten, but about one magnetic run in fifty ended in another state."}, "notes": ["The moments are spins alone, and a site's is that within a sphere whose radius is about 0.4 of its atom's shortest bond. That holds only a third to three quarters of a 4d or 5d ion's spin.", "A label such as Rh1 counts that element's sites, in the structure's order."], "caution": "Some of these results are doubtful; see the notes after them.", "structure": {"cell": {"a": 5.099, "c": 13.978}, "sites": [["Mg", "3a", 0, 0, 0], ["Rh", "3a", 0, 0, 0.1978], ["Rh", "3a", 0, 0, 0.7021], ["Ru", "3a", 0, 0, 0.5087], ["O", "9b", 0.0007, 0.698, 0.6024], ["O", "9b", 0.0069, 0.3148, 0.1047]], "relaxed_in": "r²SCAN", "starting_structure": "a calculated one from the Alexandria database"}, "values": {"magnetic_order": "ferromagnetic", "kind_of_order_is_decided_in_this_method": true, "net_moment_μB_per_formula_unit": 2.0, "magnetisation_T": 0.22, "site_moments_μB": {"Rh1": 0.1, "Rh2": 0.07, "Ru": 1.08, "O1": 0.04, "O2": 0.07}, "list_of_orders_from_another_structure_or_filling": [{"order": "parallel spins", "energy_meV_per_magnetic_atom": 0}, {"order": "spins opposed in none of the Ru–Ru pairs at 5.07 Å, all at 5.08 Å and all at 5.48 Å", "energy_meV_per_magnetic_atom": 1.7}, {"order": "spins opposed in all of the Ru–Ru pairs at 5.07 Å, none at 5.08 Å and none at 5.48 Å", "energy_meV_per_magnetic_atom": 3.0}, {"order": "spins opposed in all of the Ru–Ru pairs at 5.07 Å, all at 5.08 Å and none at 5.48 Å", "energy_meV_per_magnetic_atom": 6.5}]}, "ground_state": {"method": "r²SCAN", "program": "dft", "energy_above_hull_meV_per_atom": 40}, "notes_on_the_results": {"notes": ["By their coarse meshes of k-points, the list's energies can be several meV off.", "The runs in the list of orders had another structure, spin state or filling of the orbitals than the ground state, so their energies don't measure the coupling of its spins.", "This is the lowest state found from 23 collinear starts. The list's distances and energies, per Ru, are from rougher runs with fewer k-points, on one structure close to the final one. With the two compared states relaxed and with the full k-points, the best other state lies 1.7 meV per Ru higher. The list leaves out further states, from +7.7 up.", "Parallel spins gain 66 meV per Ru on leaving the crystal's symmetry, under which the electrons share a degenerate level's orbitals equally. That comes from filling some of those orbitals rather than others, together with the distortion, and mostly from the filling if the atoms hardly move.", "A distortion to a lower symmetry strains the crystal by up to 1.1% and shifts atoms by up to 0.04 Å, which is averaged out in the structure that is given.", "Without a U, the gap in r²SCAN of a compound with moments on an open d shell can be several times too narrow.", "The ground state leaves out spin–orbit coupling, which is strong on Ru, and can change or remove the moments, and with them the order and any gap."]}}